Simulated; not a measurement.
{"formula": "LaGaO3", "space_group": "Pnma", "property": "surface energy and band edges", "of": {"face": "(0 1 1)", "termination": "half a plane of O, with half a plane of Ga at 0.81 Å, half a plane of O at 1.63 Å and LaO at 1.98 Å beneath it as cut"}, "method": {"name": "r²SCAN on a slab, with HSE06 for the band edges that are marked so", "program": "dft", "known_error": "In our tests on ten faces, ionisation energies were on average 0.4 eV off in HSE06 and 0.8 in r²SCAN, and up to 1.1 and 1.7 too low (MgO), and seven faces' affinities 0.3 and 0.4 eV off on average, and up to 0.9 and 1.2; the surface energy is untested."}, "notes": ["The band edges are the crystal's own, and leave out the face's states in the gap.", "The cut isn't flat, but goes round some atoms.", "The cut breaks 19.0 La–O (2.41 to 2.94 Å) and 11.4 Ga–O (1.98 Å) bonds per nm², for the two new faces together.", "The slab is bare and stoichiometric. A learned potential (PET-OMat) chose its cut and starting positions, from which r²SCAN relaxed it, with its middle held. A reconstruction may have been missed.", "The remaining notes are on the crystal's structure and ground state.", "The gap in r²SCAN is typically 20 to 30% too narrow, by our tests."], "caution": "Some of these results are doubtful; see the notes after them.", "structure": {"cell": {"a": 5.501, "b": 7.782, "c": 5.523}, "sites": [["La", "4c", 0.0203, 0.25, 0.4947], ["Ga", "4a", 0, 0, 0], ["O", "4c", -0.0086, 0.25, 0.9307], ["O", "8d", 0.2262, 0.5371, 0.7267]], "relaxed_in": "r²SCAN", "starting_structure": "a measured one from the Crystallography Open Database", "slab": {"atoms": 100, "thickness_A": 22.5, "surface_cell": {"a": 5.5, "b": 9.54, "gamma": 90.0}}}, "values": {"surface_energy_J_per_m2": 1.53, "ionisation_energy_eV": 6.85, "electron_affinity_eV": 2.46, "ionisation_energy_hse06_eV": 7.58, "electron_affinity_hse06_eV": 2.16, "gap_at_face_eV": 3.44, "filled_surface_states_above_valence_top_eV": 0.55, "empty_surface_states_below_conduction_bottom_eV": 0.4, "tensile_surface_stress_averaged_over_directions_N_per_m": 0.9, "outer_atoms_move_out_from_slab_middle_A": {"O": -0.19}}, "ground_state": {"method": "r²SCAN", "program": "dft", "energy_above_hull_meV_per_atom": 0, "magnetic_order": "none"}, "notes_on_the_results": {"notes": ["The surface stress isn't converged with thickness: a thinner slab gives 1.4 N/m."]}, "run_times": {"this_property": ["The learned potential PET-OMat, first guess at the structure, which DFT may not use (20 atoms): 10 s on 4 vCPUs (AMD EPYC).", "The learned potential PET-OMat, screening and relaxations of candidate slabs, 4 runs (at most 128 atoms): from 86 s (1 face) to 10 min (12 faces) on 16 vCPUs (AMD EPYC), summing to 16 min.", "r²SCAN relaxation in a fixed cell, 6 runs (cell with vacuum): from 23 s (40 atoms, 9 k-points, 7 steps) to 1.7 min (100 atoms, 6 k-points, 9 steps) on 16 vCPUs (AMD EPYC), summing to 4.3 min.", "r²SCAN single point, 7 runs: from 10 s (20 atoms, 60 k-points) to 41 s (40 atoms, 12 k-points, cell with vacuum) on 4 vCPUs (AMD EPYC), summing to 2.8 min.", "r²SCAN single point, 5 runs (cell with vacuum): from 20 s (60 atoms, 6 k-points) to 64 s (100 atoms, 12 k-points) on 16 vCPUs (AMD EPYC), summing to 2.9 min.", "r²SCAN single point with band energies, 3 runs (12 k-points, cell with vacuum): from 62 s (60 atoms, bands at 22 k-points) to 3.2 min (100 atoms, bands at 18 k-points) on 16 vCPUs (AMD EPYC), summing to 5.3 min.", "r²SCAN single point with band energies, 2 runs (20 atoms, bands at 1 k-point): 7 s (24 k-points) and 9 s (32 k-points) on 4 vCPUs (AMD EPYC).", "HSE06 single point with band energies (20 atoms, 24 k-points, bands at 4 k-points): 20 s on 16 vCPUs (AMD EPYC).", "HSE06 single point, 3 runs (6 k-points, cell with vacuum): from 8.0 min (40 atoms) to 2.6 h (60 atoms) on 16 vCPUs (AMD EPYC), summing to 2.8 h.", "Together these used 53 vCPU-hours.", "These runs were for 3 cuts of its faces together."]}}